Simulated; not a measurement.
{"formula": "La4Ru2Zn", "space_group": "R-3m", "property": "Bader charges", "method": {"name": "r²SCAN, with Bader's analysis of the density", "program": "our DFT code", "known_error": "In our tests on over 100 crystals, our DFT code's and VASP's mean charges of an element differed by 0.01 e in the median, and by about 0.3 e at most, in perchlorates, where our DFT code's match a calculation with all the electrons."}, "notes": ["Sites are numbered by element in the order of the structure's list, and are given only where an element's atoms differ by 0.05 e or more.", "A Bader charge is not an oxidation state: in a salt it's usually smaller, and in an alloy it also counts how the atoms share the space.", "Our own script averages the atoms' charges, and gives any maximum of the density on a bond between two like atoms of a non-metal or metalloid to those atoms.", "Electrons between the atoms, as in an electride, count as an atom's unless the density has a maximum there."], "structure": {"cell": {"a": 4.786, "c": 29.26}, "sites": [["La", "6c", 0, 0, 0.2061], ["La", "6c", 0, 0, 0.3853], ["Ru", "6c", 0, 0, 0.0883], ["Zn", "3a", 0, 0, 0]], "relaxed_in": "r²SCAN", "starting_structure": "a calculated one from the Alexandria database"}, "values": {"mean_charges_e": {"La": 1.09, "Ru": -1.84, "Zn": -0.67}, "charges_of_unlike_sites_e": {"La1": 1.06, "La2": 1.11}, "mean_basin_volumes_Å3": {"La": 26.5, "Ru": 31.8, "Zn": 24.0}}, "ground_state": {"method": "r²SCAN", "program": "our DFT code", "energy_above_hull_meV_per_atom": 91, "magnetic_order": "none"}, "run_times": {"this_property": ["Our DFT code, r²SCAN single point with Bader charges (7 atoms, 512 k-points): 39 s on 4 vCPUs (Intel Xeon)."]}}